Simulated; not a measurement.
{"formula": "LaRh2Si2", "space_group": "I4/mmm", "property": "optical response and colour of a metal", "method": {"name": "r²SCAN", "program": "dft", "known_error": "In our tests on 21 metals, its reflectance near 633 nm missed the measured one by 4 percentage points in the median, but by 19 to 28 in copper, TiN and AuAl₂, and in an earlier test by 38 in VN."}, "notes": ["The spectrum is that of independent particles, without local fields or spin–orbit coupling. The free electrons' damping isn't calculated, but taken as 0.1 eV. The transitions between bands are smeared by 0.1 eV, and their lifetimes, which would smooth peaks and dips, are left out.", "A reflectance is a flat surface's at normal incidence, and the colour is that of its mirror reflection in daylight. They and ε are means over polarisations. The film is free-standing and has that mean ε, and the sunlight is AM1.5G. The sphere is far smaller than the wavelength, and a value for a range is a mean over photon energy.", "r²SCAN misplaces the f levels of La, so the transitions from or to them are unreliable.", "The lowest plasmon is taken as the first energy at which ε₁ rises through zero with an ε₂ under 2, or under 5 if that zero is sharp. The strongest peak of energy loss can lie far higher. Over 8 eV ε₁ often grazes zero, so the plasmon can be many eV wide, and another zero could have counted. Its energy hasn't been tested against measurement."], "structure": {"cell": {"a": 4.12, "c": 10.384}, "sites": [["La", "2a", 0, 0, 0], ["Rh", "4d", 0, 0.5, 0.25], ["Si", "4e", 0, 0, 0.3695]], "relaxed_in": "r²SCAN", "starting_structure": "a calculated one from the Materials Project"}, "values": {"unscreened_plasma_energy_of_free_electrons_eV": 4.1, "least_unscreened_plasma_energy_over_polarisations_eV": 3.43, "polarisation_of_plasmon_and_onset": "along c", "lowest_plasmon_eV": 15.05, "interband_onset_eV": null, "reflectance_percent": {"450 nm": 43, "550 nm": 43, "633 nm": 47, "650 nm": 47}, "permittivity_at_633_nm": {"ε1": 1.6, "ε2": 15}, "interband_ε2": {"0.5 eV": 37, "0.75 eV": 35, "1 eV": 27, "1.25 eV": 21, "1.5 eV": 18, "2 eV": 15, "3 eV": 13, "5 eV": 8.3}, "colour_CIELAB": {"L*": 72, "a*": 4, "b*": 1, "C*": 4}, "sunlight_absorbed_by_an_opaque_piece_percent": 47, "daylight_through_a_10_nm_film_percent": 34, "width_of_hyperbolic_range_eV": 0.0, "absorption_of_a_small_sphere_in_water_um2_per_um3": {"400 to 700 nm": 17, "700 to 1350 nm": 7.0}, "mean_interband_ε2_from_800_to_2500_nm": 27}, "ground_state": {"method": "r²SCAN", "program": "dft", "energy_above_hull_meV_per_atom": 0, "magnetic_order": "none"}, "notes_on_the_results": {"notes": ["The free electrons' plasma energy is 4.10 eV (3.4 across c and 5.2 along c). The plasmon is given for light polarised along c, where the crystal conducts best. That polarisation's ε₁ first rises through zero at 2.45 eV, but with an ε₂ of 7.5 that is too damped to count as a plasmon. The lowest zero that is sharp, or has little loss, is the plasmon at 15.05 eV.", "Up to 8 eV, the mean ε₂ of the transitions between bands has local peaks of 38 at 0.6 eV and 9.9 at 4.3 eV. For light polarised along c, the ε₂ of the transitions between bands is already over 1 at 0.3 eV, the lowest energy that is looked at, so no onset is given. A clear window, in which it stays under 1 just above the plasmon, is looked for only where the plasmon lies under 5 eV.", "At 633 nm, depending on the polarisation, it reflects 49% across c and 44% along c, a contrast of 5 points.", "Between 0.5 and 5 eV, a small sphere of it in water absorbs with its most prominent peak at 3.45 eV, where its cross-section for each volume is 37 μm² per μm³ and ε is −1.2 + 8.1i for the polarisation that absorbs most. By 5 eV that cross-section has risen further, to 46. The sphere's plasmon needs ε₁ near −3.5 and a small ε₂.", "From 0.56 eV to 1.47 eV, ε₁ is negative for one polarisation and positive for another, and that is the widest of several such stretches. But to count as hyperbolic it has to be larger in size than ε₂ in both, and no such range is 0.05 eV wide. Within that stretch it comes nearest at 0.78 eV, where ε is 12 + 33i across c and −57 + 48i along c."]}, "run_times": {"this_property": ["r²SCAN single point with independent-particle optics (5 atoms, 864 k-points, 49 empty bands): 3.5 min on 4 vCPUs (AMD EPYC)."]}}